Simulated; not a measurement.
{"formula": "Ag2SnSiS4", "space_group": "Pmn2_1", "property": "Mössbauer parameters", "of": {"nucleus": "119Sn"}, "method": {"name": "r²SCAN", "program": "dft", "known_error": "In our tests its isomer shifts missed 27 measured ones by 0.12 mm/s on average, and its splittings were typically a quarter off, and too large for tin(II)."}, "notes": ["The parameters are for atoms at rest. Velocities are for the γ ray of 23.87 keV. The splitting has the sign of eQVzz, for the excited level's tabulated quadrupole moment Q of −132 mb (Stone, IAEA, INDC(NDS)-0833, 2021).", "The isomer shift is against CaSnO₃ or SnO₂, from the density at the nucleus by a straight line that is fitted to the measured shifts of 27 sites. How well it ranks similar crystals hasn't been tested.", "Spin–orbit coupling is left out, which can move the gradients at and beside Sn. In our tests it moved some heavy elements' by next to nothing, and Bi's in Bi₂Se₃ by over half.", "The remaining notes are on the crystal's structure and ground state.", "r²SCAN puts Cu's and Ag's filled d levels too high, so such a compound's gap is typically 0.6 to 1.1 eV too narrow, and can close."], "values": {"sites": {"Sn": {"isomer_shift_mm_per_s": 3.62, "quadrupole_splitting_mm_per_s": 0.92, "Vzz_1e21_V_per_m2": -11.1, "asymmetry": 0.0, "Vzz_axis": "at 26° to its shortest bond (to S)"}}}, "structure": {"cell": {"a": 9.064, "b": 6.502, "c": 6.184}, "sites": [["Ag", "4b", 0.2521, 0.2034, 0], ["Sn", "2a", 0, 0.2665, 0.4628], ["Si", "2a", 0, 0.6645, 1.0016], ["S", "2a", 0, 0.3521, 0.8879], ["S", "2a", 0, 0.6562, 0.3525], ["S", "4b", 0.1954, 0.8149, 0.9045]], "relaxed_in": "r²SCAN", "starting_structure": "a calculated one from the Alexandria database"}, "ground_state": {"method": "r²SCAN", "program": "dft", "energy_above_hull_meV_per_atom": 11, "magnetic_order": "none"}, "notes_on_the_results": {"notes": ["By Löwdin's projections, Sn's valence shell holds 1.85 s and 1.66 p electrons, of which the p orbital along the axis of Vzz holds 0.63 electrons, and the two across it 0.52 each on average. These counts move charge from anions to cations, so they compare only between sites with like neighbours, and to about 0.03 electron. In our tests an imbalance of under 0.2 electron followed the gradient poorly. In a few test crystals an s electron was worth about +3.6 mm/s of shift, and a p electron −0.4."]}, "run_times": {"this_property": ["r²SCAN single point with electric field gradients (16 atoms, 96 k-points): 35 s on 4 vCPUs (AMD EPYC).", "r²SCAN single point (16 atoms, 96 k-points): 55 s on 4 vCPUs (AMD EPYC).", "Together these used 6.0 vCPU-minutes."]}}